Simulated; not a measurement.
{"formula": "Sc2ZrRu", "space_group": "Imm2", "property": "plasma frequency and Fermi velocity", "method": {"name": "r²SCAN", "program": "The DFT code and BoltzTraP2 26.3.1", "known_error": "In our tests on 28 metals, its plasma frequencies missed the measured ones by 13% in the median and were mostly too high, most of all in the magnets Fe and FeSn, at 1.7 and 2.6 times the measured."}, "notes": ["BoltzTraP2 interpolated the bands from 408 irreducible k-points. The sums over the Fermi surface are at 300 K, without spin–orbit coupling. The plasma frequency is Drude's, unscreened. All electrons are taken to have one mean free path λ, which isn't calculated. Correlations that make electrons heavier are left out."], "structure": {"cell": {"a": 3.354, "b": 4.923, "c": 9.862}, "sites": [["Sc", "2a", 0, 0, 0], ["Sc", "2b", 0, 0.5, 0.2057], ["Zr", "2a", 0, 0, 0.4132], ["Ru", "2b", 0, 0.5, 0.7103]], "relaxed_in": "r²SCAN", "starting_structure": "a calculated one from the Alexandria database"}, "values": {"plasma_frequency_eV": 3.5, "rms_fermi_velocity_1e5_m_per_s": 3.59, "resistivity_times_mean_free_path_1e-16_ohm_m2": 15.0, "lowest_plasma_frequency_eV": 3.25, "highest_plasma_frequency_eV": 3.83, "resistivity_times_mean_free_path_along_best_axis_1e-16_ohm_m2": 12.0, "resistivity_times_mean_free_path_along_worst_axis_1e-16_ohm_m2": 18.2}, "ground_state": {"method": "r²SCAN", "program": "dft", "energy_above_hull_meV_per_atom": 19, "magnetic_order": "none"}, "notes_on_the_results": {"notes": ["The plasma frequency is 3.83 eV along b, 3.40 along a and 3.25 along c, with a root mean square of 3.50. On their own k-mesh, these sums have 0.74 states per eV and atom at the Fermi level.", "The resistivity times λ is 12.0 × 10⁻¹⁶ Ω m² along b, 16.3 along a and 18.2 along c, with a harmonic mean of 15.0."]}, "run_times": {"this_property": ["r²SCAN single point with band energies, 3 runs (4 atoms, 540 k-points): from 11 s (bands at 159 k-points) to 22 s (bands at 320 k-points) on 4 vCPUs (AMD EPYC), summing to 50 s.", "BoltzTraP2, band interpolation and Boltzmann transport, 2 runs (4 atoms, 4 bands): 4 s (159 irreducible k-points) and 4 s (408 irreducible k-points) on 4 vCPUs (Intel Xeon).", "Together these used 3.9 vCPU-minutes."]}}